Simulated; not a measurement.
{"formula": "AuAlTe2", "space_group": "P4_2/m", "property": "effective masses", "method": {"name": "r²SCAN+rVV10 without spin–orbit coupling or phonons, as the bare bands' conductivity masses, averaged over each edge's carriers at 300 K", "program": "The DFT code and BoltzTraP2 26.3.1", "known_error": "In our tests against HSE06 with spin–orbit coupling, r²SCAN's mean masses were 8% off for the electrons of 12 semiconductors and 13% off for the holes of nine, which were mostly too light."}, "notes": ["A carrier's mass is the harmonic mean over directions.", "The distance to the next band is the least at one k-point, among the states within 0.1 eV of the edge.", "Spin–orbit coupling on its heavy atoms can change the masses markedly.", "The remaining notes are on the crystal's structure and ground state.", "The gap in r²SCAN+rVV10 is typically 20 to 30% too narrow, by our tests."], "values": {"electron_mass_mₑ": 0.88, "electron_masses_by_direction_mₑ": {"in the ab plane": 0.76, "along c": 1.3}, "electron_density_of_states_mass_mₑ": 1.0, "effective_density_of_conduction_states_at_300_K_per_cm3": 2.6e+19, "conduction_bottom_at": "Γ", "distance_to_the_next_conduction_band_eV": 0.41, "hole_mass_mₑ": 0.64, "hole_masses_by_direction_mₑ": {"in the ab plane": 1.0, "along c": 0.36}, "hole_density_of_states_mass_mₑ": 1.2, "effective_density_of_valence_states_at_300_K_per_cm3": 3.3e+19, "valence_top_at": "R", "distance_to_the_next_valence_band_eV": 0.42}, "structure": {"cell": {"a": 6.32, "c": 6.654}, "sites": [["Au", "2c", 0, 0.5, 0], ["Al", "2e", 0, 0, 0.25], ["Te", "4j", 0.2675, 0.19, 0]], "relaxed_in": "r²SCAN+rVV10", "starting_structure": "a calculated one from the Alexandria database"}, "ground_state": {"method": "r²SCAN+rVV10", "program": "dft", "energy_above_hull_meV_per_atom": 64, "magnetic_order": "none"}, "notes_on_the_results": {"notes": ["The remaining notes are on the crystal's structure and ground state.", "Another structure of this formula, one from OQMD in space group Ibam, lies 56 meV per atom below the crystal."]}, "run_times": {"this_property": ["r²SCAN+rVV10 single point with band energies (8 atoms, 36 k-points, bands at 35 k-points): 15 s on 4 vCPUs (AMD EPYC).", "r²SCAN+rVV10 single point with band energies, 5 runs (8 atoms, 36 k-points): from 9 s (bands at 195 k-points) to 12 s (bands at 320 k-points) on 16 vCPUs (AMD EPYC), summing to 54 s.", "BoltzTraP2, band interpolation and Boltzmann transport (8 atoms, 6 bands, 678 irreducible k-points): 21 s on 4 vCPUs (AMD EPYC).", "Together these used 17 vCPU-minutes."]}}